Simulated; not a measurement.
{"formula": "LaPdPt", "space_group": "Imma", "property": "relaxed structure and formation energy", "method": {"name": "r²SCAN", "program": "our DFT code", "known_error": "On alloys and other crystals with few anions or none in our tests, it missed measured formation enthalpies by 0.05 eV per atom and volumes by 1.5% on average. Its competing phases and elements may have used any of our builds. Put on one zero, their energies agreed within 0.13 meV per atom in nine of ten, but about one magnetic run in fifty ended in another state."}, "notes": ["A learned potential took the relaxation's first steps, and DFT finished it. No distortion of lower symmetry was looked for, except any that an order of spins or orbitals brings, so the crystal may be unstable against one.", "The values with spin–orbit coupling rest on a further run, with no atom moved. All the others leave it out. In our tests on six compounds, our DFT code and VASP differed by 0.01 eV per atom on average in the coupling's effect on the formation energy.", "The hull is built from a list of measured and predicted phases of these elements, in the same method. Most of those were relaxed by a learned potential and then loosely by DFT, which in a few left the potential's cell as it was.", "In our tests the cohesive energies of 22 transition metals missed by 0.4 eV per atom on average, and a compound carries its elements' errors in proportion.", "The states at the Fermi level are averaged over about 0.1 eV.", "The formation energy is relative to double hcp La, fcc Pd (ferromagnetic in r²SCAN, unlike the real metal; the moments lower that metal by about 10 meV per Pd atom) and fcc Pt.", "Our list of phases has no other structure of this formula, so none was compared."], "structure": {"cell": {"a": 5.5, "b": 5.549, "c": 7.845}, "sites": [["La", "4e", 0, 0.25, 0.6263], ["Pd", "4c", 0.25, 0.25, 0.25], ["Pt", "4a", 0, 0, 0]], "relaxed_in": "r²SCAN", "before_relaxation": {"source": "a calculated one from the Alexandria database", "space_group": "Imma", "cell": {"a": 5.534, "b": 5.576, "c": 7.883}, "sites": [["La", "4e", 0, 0.25, 0.6263], ["Pd", "4c", 0.25, 0.25, 0.25], ["Pt", "4a", 0, 0, 0]]}}, "values": {"formation_energy_eV_per_atom": -0.991, "energy_above_hull_meV_per_atom": 47, "cohesive_energy_eV_per_atom": 5.56, "band_gap_eV": 0.0, "states_at_fermi_level_per_eV_per_atom": 0.41, "unenhanced_sommerfeld_coefficient_mJ_per_K2_per_mol_of_atoms": 0.98, "density_g_per_cm3": 12.22, "volume_Å3_per_atom": 19.95, "magnetic_order": "none", "formation_energy_with_spin_orbit_eV_per_atom": -0.979, "band_gap_with_spin_orbit_eV": 0.0, "states_at_fermi_level_with_spin_orbit_per_eV_per_atom": 0.41, "dimensions_of_bonding": 3, "is_polar": false, "nearest_neighbours_Å": {"Pd–Pd": 2.75, "Pd–Pt": 2.77, "La–Pt": 3.24}, "neighbours": {"La": "6 Pt at 3.24 Å, 6 Pd (4 at 3.25 and 2 at 3.26 Å) and 4 La (2 at 3.37 and 2 at 3.41 Å)", "Pd": "2 Pd at 2.75 Å, 4 Pt at 2.77 Å and 6 La (4 at 3.25 and 2 at 3.26 Å) [icosahedron]", "Pt": "4 Pd at 2.77 Å, 2 Pt at 2.77 Å and 6 La at 3.24 Å [icosahedron]"}, "lowest_mixture_of_other_formulas": [{"formula": "LaPd3", "space_group": "Pm-3m", "share_of_atoms": 0.444, "formation_energy_eV_per_atom": -0.82, "structure_is_from": "the Materials Project"}, {"formula": "La3Pt4", "space_group": "R-3", "share_of_atoms": 0.428, "formation_energy_eV_per_atom": -1.23, "structure_is_from": "the Materials Project"}, {"formula": "La7Pt16", "space_group": "I-42m", "share_of_atoms": 0.128, "formation_energy_eV_per_atom": -1.148, "structure_is_by_analogy": true}], "energy_above_that_mixture_meV_per_atom": 47}, "notes_on_the_results": {"notes": ["The relaxed crystal is itself among the listed phases, one from Alexandria.", "No lower state came from starting with parallel spins."]}, "run_times": {"relaxation_and_ground_state": ["The learned potential PET-MAD, first guess at the structure, which DFT may not use (6 atoms): 11 s on 4 vCPUs (AMD EPYC).", "Our DFT code, r²SCAN single point, 5 runs (6 atoms): from 8 s (300 k-points, light settings) to 19 s (9×9×9 k-mesh) on 4 vCPUs (AMD EPYC), summing to 64 s.", "Our DFT code, r²SCAN relaxation (6 atoms, 300 k-points, 5 steps): 18 s on 4 vCPUs (AMD EPYC).", "Our DFT code, r²SCAN single point with band energies (6 atoms, 7×7×7 k-mesh, bands at 280 k-points): 8 s on 16 vCPUs (AMD EPYC).", "Our DFT code, r²SCAN single point with density of states (6 atoms, 6×6×6 k-mesh, 12×12×12 k-mesh for the density of states): 17 s on 4 vCPUs (AMD EPYC).", "Our DFT code, r²SCAN+SOC single point with density of states (6 atoms, 6×6×6 k-mesh, 12×12×12 k-mesh for the density of states): 23 s on 16 vCPUs (AMD EPYC).", "Together these used 16 vCPU-minutes."]}}